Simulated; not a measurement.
{"material": "amorphous Ga₀.₈B₀.₂O₁.₀₉N₀.₂₇ on 4H-SiC", "family": "amorphous insulators on GaN and silicon carbide", "design": {"channel": "4H-SiC", "host": "Ga", "guest": "B", "share": 0.2, "nitrogen": 0.2}, "what": "one periodic stack of amorphous Ga₀.₈B₀.₂O₁.₀₉N₀.₂₇ and 4H-SiC(0001), with two interfaces", "formula": "Ga40B10C120H24N16O63Si120", "method": "Quenched from the melt with the learned potential PET-MAD, and partly relaxed in r²SCAN with the channel's inner planes held. The barriers use this stack's line-up, HSE06 edges for the channel, and dielectric-dependent PBE0 edges for the vibrating glass. The channel is two mirrored halves, whose backs are capped with hydrogen and face each other across a gap.", "check_against_measurements": {"summary": "Barriers for holes were compared with 18 photoemission values from three groups, mostly of simple oxides on GaN. A change of insulator within one group's values was 0.63 eV off, against 1.03 eV for predicting no change, but among the metal oxides alone it was hardly better than predicting no change. Barriers for electrons failed the same check (1.6 eV off, no better than no change), and oxynitrides, the interface's own dipole and the other properties are unchecked.", "properties": {"barrier for holes": {"bar": "missed, with an error in a change of 0.63 eV, where 0.5 was allowed and predicting no change gives 1.03", "least_change_taken_as_resolved": "0.65 eV"}}, "failed": {"barrier for electrons": "an error in a change of 1.63 eV, against a bar of 0.50 and 1.60 for predicting no change"}}, "known_limit": "Against 12 measured cases on GaN and SiC, ten of this method's conduction edges were within about 0.8 eV, as often high as low. MgO's was about 3 eV too low, and that of an oxide of Al and Ti 1.5 eV too high. So a change in the barrier for electrons between insulators was no better than predicting none.", "caveats": ["By our own rule, a cell is partly crystallised if its cations' strongest Bragg peak is over half a perfect crystal's. Glassy ones have 0.15 to 0.4 of it, and some lie between.", "The hybrid's gaps of these glasses can miss those of real films by about 2 eV either way. Silica's is 9.9 eV against a measured 8.9 (Afanas'ev and Stesmans, 2000), and MgO's barriers on GaN are 2.3 eV for holes and 0.1 for electrons, against a measured 1.2 and 2.8 (Supardan and colleagues, 2019)."], "quench_ps": 14.1, "partly_crystallised": false, "strongest_bragg_peak_of_the_cations": 0.219, "barriers_ev": {"electrons": -0.804, "holes": 1.991}, "r2scan_gap_at_one_k_point_ev": 1.766, "largest_force_left_ev_angstrom": 0.063, "structure_from_learned_potential": {"lattice_angstrom": [[9.228, 5.328, 0.0], [-9.228, 5.328, 0.0], [0.0, 0.0, 45.096]], "sites_fractional": [["Si", 0.9967, 0.4999, 0.6065], ["Si", 0.1698, 0.8308, 0.6084], ["Si", 0.9999, 0.0031, 0.608], ["Si", 0.1652, 0.3362, 0.6064], ["Si", 0.3303, 0.6671, 0.6075], ["Si", 0.33, 0.1693, 0.6076], ["Si", 0.5014, 0.5035, 0.6075], ["Si", 0.6668, 0.8361, 0.6079], ["Si", 0.4988, 0.0011, 0.608], ["Si", 0.6613, 0.3324, 0.6088], ["Si", 0.8297, 0.6679, 0.6067], ["Si", 0.8297, 0.1689, 0.6092], ["C", 0.1643, 0.6647, 0.5925], ["C", 0.3316, 0.0017, 0.5944], ["C", 0.1649, 0.1684, 0.5933], ["C", 0.3342, 0.5019, 0.5938], ["C", 0.4993, 0.8342, 0.594], ["C", 0.498, 0.335, 0.594], ["C", 0.6655, 0.6694, 0.5934], ["C", 0.8326, 0.0031, 0.5944], ["C", 0.6654, 0.1689, 0.5941], ["C", 0.8289, 0.4998, 0.5939], ["C", 0.0011, 0.8343, 0.5949], ["C", 0.9967, 0.3332, 0.5937], ["Si", 0.1662, 0.6663, 0.5515], ["Si", 0.3329, 0.0002, 0.5523], ["Si", 0.1663, 0.1667, 0.5517], ["Si", 0.3336, 0.5005, 0.5519], ["Si", 0.5, 0.8337, 0.5522], ["Si", 0.4997, 0.3334, 0.552], ["Si", 0.6663, 0.6672, 0.5517], ["Si", 0.833, 0.0008, 0.5523], ["Si", 0.6666, 0.1671, 0.5523], ["Si", 0.8323, 0.4997, 0.5519], ["Si", 0.0006, 0.8335, 0.5524], ["Si", 0.999, 0.333, 0.5518], ["C", 0.1667, 0.5, 0.538], ["C", 0.3333, 0.8333, 0.538], ["C", 0.1667, 1.0, 0.538], ["C", 0.3333, 0.3333, 0.538], ["C", 0.5, 0.6667, 0.538], ["C", 0.5, 0.1667, 0.538], ["C", 0.6667, 0.5, 0.538], ["C", 0.8333, 0.8333, 0.538], ["C", 0.6667, 1.0, 0.538], ["C", 0.8333, 0.3333, 0.538], ["C", 0.0, 0.6667, 0.538], ["C", 0.0, 0.1667, 0.538], ["Si", 0.1667, 0.5, 0.496], ["Si", 0.3333, 0.8333, 0.496], ["Si", 0.1667, 1.0, 0.496], ["Si", 0.3333, 0.3333, 0.496], ["Si", 0.5, 0.6667, 0.496], ["Si", 0.5, 0.1667, 0.496], ["Si", 0.6667, 0.5, 0.496], ["Si", 0.8333, 0.8333, 0.496], ["Si", 0.6667, 1.0, 0.496], ["Si", 0.8333, 0.3333, 0.496], ["Si", 0.0, 0.6667, 0.496], ["Si", 0.0, 0.1667, 0.496], ["C", 0.1667, 0.6667, 0.482], ["C", 0.3333, 0.0, 0.482], ["C", 0.1667, 0.1667, 0.482], ["C", 0.3333, 0.5, 0.482], ["C", 0.5, 0.8333, 0.482], ["C", 0.5, 0.3333, 0.482], ["C", 0.6667, 0.6667, 0.482], ["C", 0.8333, 0.0, 0.482], ["C", 0.6667, 0.1667, 0.482], ["C", 0.8333, 0.5, 0.482], ["C", 0.0, 0.8333, 0.482], ["C", 0.0, 0.3333, 0.482], ["Si", 0.1667, 0.6667, 0.4402], ["Si", 0.3333, 0.0, 0.4402], ["Si", 0.1667, 0.1667, 0.4402], ["Si", 0.3333, 0.5, 0.4402], ["Si", 0.5, 0.8333, 0.4402], ["Si", 0.5, 0.3333, 0.4402], ["Si", 0.6667, 0.6667, 0.4402], ["Si", 0.8333, 0.0, 0.4402], ["Si", 0.6667, 0.1667, 0.4402], ["Si", 0.8333, 0.5, 0.4402], ["Si", 0.0, 0.8333, 0.4402], ["Si", 0.0, 0.3333, 0.4402], ["C", 1.0, 0.5, 0.4263], ["C", 0.1667, 0.8333, 0.4263], ["C", 0.0, 0.0, 0.4263], ["C", 0.1667, 0.3333, 0.4263], ["C", 0.3333, 0.6667, 0.4263], ["C", 0.3333, 0.1667, 0.4263], ["C", 0.5, 0.5, 0.4263], ["C", 0.6667, 0.8333, 0.4263], ["C", 0.5, 1.0, 0.4263], ["C", 0.6667, 0.3333, 0.4263], ["C", 0.8333, 0.6667, 0.4263], ["C", 0.8333, 0.1667, 0.4263], ["Si", 1.0, 0.5, 0.3844], ["Si", 0.1667, 0.8333, 0.3844], ["Si", 0.0, 0.0, 0.3844], ["Si", 0.1667, 0.3333, 0.3844], ["Si", 0.3333, 0.6667, 0.3844], ["Si", 0.3333, 0.1667, 0.3844], ["Si", 0.5, 0.5, 0.3844], ["Si", 0.6667, 0.8333, 0.3844], ["Si", 0.5, 1.0, 0.3844], ["Si", 0.6667, 0.3333, 0.3844], ["Si", 0.8333, 0.6667, 0.3844], ["Si", 0.8333, 0.1667, 0.3844], ["C", 0.1667, 0.6667, 0.3704], ["C", 0.3333, 0.0, 0.3704], ["C", 0.1667, 0.1667, 0.3704], ["C", 0.3333, 0.5, 0.3704], ["C", 0.5, 0.8333, 0.3704], ["C", 0.5, 0.3333, 0.3704], ["C", 0.6667, 0.6667, 0.3704], ["C", 0.8333, 0.0, 0.3704], ["C", 0.6667, 0.1667, 0.3704], ["C", 0.8333, 0.5, 0.3704], ["C", 0.0, 0.8333, 0.3704], ["C", 0.0, 0.3333, 0.3704], ["H", 0.1667, 0.6667, 0.3466], ["H", 0.3333, 0.0, 0.3466], ["H", 0.1667, 0.1667, 0.3466], ["H", 0.3333, 0.5, 0.3466], ["H", 0.5, 0.8333, 0.3466], ["H", 0.5, 0.3333, 0.3466], ["H", 0.6667, 0.6667, 0.3466], ["H", 0.8333, 0.0, 0.3466], ["H", 0.6667, 0.1667, 0.3466], ["H", 0.8333, 0.5, 0.3466], ["H", 0.0, 0.8333, 0.3466], ["H", 0.0, 0.3333, 0.3466], ["Si", 0.0018, 0.5036, 0.9992], ["Si", 0.17, 0.8405, 0.9974], ["Si", 0.0031, 0.0045, 0.9992], ["Si", 0.1689, 0.3356, 0.0018], ["Si", 0.3358, 0.6738, 0.9987], ["Si", 0.3365, 0.1712, 0.9999], ["Si", 0.5065, 0.5057, 0.002], ["Si", 0.667, 0.8362, 0.9993], ["Si", 0.5023, 0.0032, 0.9998], ["Si", 0.6688, 0.3317, 0.9981], ["Si", 0.828, 0.6643, 0.0003], ["Si", 0.8332, 0.1691, 0.0007], ["C", 0.1689, 0.672, 0.0129], ["C", 0.3355, 0.0036, 0.0136], ["C", 0.1681, 0.1688, 0.0146], ["C", 0.3363, 0.5047, 0.0133], ["C", 0.5008, 0.836, 0.0138], ["C", 0.5045, 0.3372, 0.0135], ["C", 0.6681, 0.6718, 0.0153], ["C", 0.8354, 0.0026, 0.0133], ["C", 0.6679, 0.1681, 0.0142], ["C", 0.8333, 0.4999, 0.0134], ["C", 0.9992, 0.8348, 0.0121], ["C", 0.001, 0.3355, 0.014], ["Si", 0.1673, 0.6683, 0.0551], ["Si", 0.3335, 0.0001, 0.0554], ["Si", 0.1666, 0.1665, 0.0561], ["Si", 0.3339, 0.5012, 0.0558], ["Si", 0.4997, 0.8336, 0.0556], ["Si", 0.5012, 0.3337, 0.0556], ["Si", 0.6671, 0.6678, 0.0564], ["Si", 0.8337, 0.0002, 0.0555], ["Si", 0.6667, 0.167, 0.0558], ["Si", 0.8332, 0.4997, 0.0553], ["Si", 0.0001, 0.8336, 0.055], ["Si", 0.9998, 0.3337, 0.0559], ["C", 0.1667, 0.5, 0.0697], ["C", 0.3333, 0.8333, 0.0697], ["C", 0.1667, 1.0, 0.0697], ["C", 0.3333, 0.3333, 0.0697], ["C", 0.5, 0.6667, 0.0697], ["C", 0.5, 0.1667, 0.0697], ["C", 0.6667, 0.5, 0.0697], ["C", 0.8333, 0.8333, 0.0697], ["C", 0.6667, 1.0, 0.0697], ["C", 0.8333, 0.3333, 0.0697], ["C", 0.0, 0.6667, 0.0697], ["C", 0.0, 0.1667, 0.0697], ["Si", 0.1667, 0.5, 0.1117], ["Si", 0.3333, 0.8333, 0.1117], ["Si", 0.1667, 1.0, 0.1117], ["Si", 0.3333, 0.3333, 0.1117], ["Si", 0.5, 0.6667, 0.1117], ["Si", 0.5, 0.1667, 0.1117], ["Si", 0.6667, 0.5, 0.1117], ["Si", 0.8333, 0.8333, 0.1117], ["Si", 0.6667, 1.0, 0.1117], ["Si", 0.8333, 0.3333, 0.1117], ["Si", 0.0, 0.6667, 0.1117], ["Si", 0.0, 0.1667, 0.1117], ["C", 0.1667, 0.6667, 0.1257], ["C", 0.3333, 0.0, 0.1257], ["C", 0.1667, 0.1667, 0.1257], ["C", 0.3333, 0.5, 0.1257], ["C", 0.5, 0.8333, 0.1257], ["C", 0.5, 0.3333, 0.1257], ["C", 0.6667, 0.6667, 0.1257], ["C", 0.8333, 0.0, 0.1257], ["C", 0.6667, 0.1667, 0.1257], ["C", 0.8333, 0.5, 0.1257], ["C", 0.0, 0.8333, 0.1257], ["C", 0.0, 0.3333, 0.1257], ["Si", 0.1667, 0.6667, 0.1675], ["Si", 0.3333, 0.0, 0.1675], ["Si", 0.1667, 0.1667, 0.1675], ["Si", 0.3333, 0.5, 0.1675], ["Si", 0.5, 0.8333, 0.1675], ["Si", 0.5, 0.3333, 0.1675], ["Si", 0.6667, 0.6667, 0.1675], ["Si", 0.8333, 0.0, 0.1675], ["Si", 0.6667, 0.1667, 0.1675], ["Si", 0.8333, 0.5, 0.1675], ["Si", 0.0, 0.8333, 0.1675], ["Si", 0.0, 0.3333, 0.1675], ["C", 1.0, 0.5, 0.1813], ["C", 0.1667, 0.8333, 0.1813], ["C", 0.0, 0.0, 0.1813], ["C", 0.1667, 0.3333, 0.1813], ["C", 0.3333, 0.6667, 0.1813], ["C", 0.3333, 0.1667, 0.1813], ["C", 0.5, 0.5, 0.1813], ["C", 0.6667, 0.8333, 0.1813], ["C", 0.5, 1.0, 0.1813], ["C", 0.6667, 0.3333, 0.1813], ["C", 0.8333, 0.6667, 0.1813], ["C", 0.8333, 0.1667, 0.1813], ["Si", 1.0, 0.5, 0.2233], ["Si", 0.1667, 0.8333, 0.2233], ["Si", 0.0, 0.0, 0.2233], ["Si", 0.1667, 0.3333, 0.2233], ["Si", 0.3333, 0.6667, 0.2233], ["Si", 0.3333, 0.1667, 0.2233], ["Si", 0.5, 0.5, 0.2233], ["Si", 0.6667, 0.8333, 0.2233], ["Si", 0.5, 1.0, 0.2233], ["Si", 0.6667, 0.3333, 0.2233], ["Si", 0.8333, 0.6667, 0.2233], ["Si", 0.8333, 0.1667, 0.2233], ["C", 0.1667, 0.6667, 0.2373], ["C", 0.3333, 0.0, 0.2373], ["C", 0.1667, 0.1667, 0.2373], ["C", 0.3333, 0.5, 0.2373], ["C", 0.5, 0.8333, 0.2373], ["C", 0.5, 0.3333, 0.2373], ["C", 0.6667, 0.6667, 0.2373], ["C", 0.8333, 0.0, 0.2373], ["C", 0.6667, 0.1667, 0.2373], ["C", 0.8333, 0.5, 0.2373], ["C", 0.0, 0.8333, 0.2373], ["C", 0.0, 0.3333, 0.2373], ["H", 0.1667, 0.6667, 0.261], ["H", 0.3333, 0.0, 0.261], ["H", 0.1667, 0.1667, 0.261], ["H", 0.3333, 0.5, 0.261], ["H", 0.5, 0.8333, 0.261], ["H", 0.5, 0.3333, 0.261], ["H", 0.6667, 0.6667, 0.261], ["H", 0.8333, 0.0, 0.261], ["H", 0.6667, 0.1667, 0.261], ["H", 0.8333, 0.5, 0.261], ["H", 0.0, 0.8333, 0.261], ["H", 0.0, 0.3333, 0.261], ["Ga", 0.4866, 0.3338, 0.6701], ["O", 0.6401, 0.1776, 0.7461], ["Ga", 0.2028, 0.2627, 0.8959], ["O", 0.6333, 0.5138, 0.6961], ["Ga", 0.3525, 0.056, 0.7158], ["N", 0.1971, 0.6595, 0.8387], ["O", 0.336, 0.6834, 0.7931], ["O", 0.1249, 0.6612, 0.7507], ["O", 0.8469, 0.5927, 0.869], ["O", 0.8746, 0.8288, 0.8631], ["O", 0.6638, 0.6014, 0.9202], ["O", 0.0054, 0.0157, 0.6442], ["B", 0.3311, 0.1891, 0.7721], ["O", 0.5009, 0.7527, 0.9024], ["O", 0.6635, 0.0109, 0.6929], ["Ga", 0.5292, 0.5968, 0.8948], ["Ga", 0.7077, 0.9957, 0.8059], ["B", 0.786, 0.6825, 0.8661], ["O", 0.5968, 0.6123, 0.754], ["Ga", 0.3327, 0.5019, 0.9469], ["N", 0.177, 0.8067, 0.646], ["O", 0.1426, 0.3666, 0.8063], ["O", 0.6935, 0.0254, 0.8483], ["O", 0.6857, 0.8372, 0.6443], ["O", 0.1896, 0.3442, 0.8594], ["B", 0.6613, 0.5926, 0.9493], ["O", 0.6411, 0.3213, 0.6454], ["Ga", 0.2086, 0.0225, 0.9409], ["O", 0.8954, 0.2818, 0.7497], ["O", 0.0263, 0.2283, 0.9088], ["O", 0.4624, 0.7542, 0.8391], ["N", 0.8789, 0.0795, 0.784], ["Ga", 0.5448, 0.9088, 0.8772], ["B", 0.5493, 0.0455, 0.7585], ["O", 0.521, 0.0064, 0.9634], ["O", 0.7726, 0.2975, 0.9039], ["Ga", 0.9758, 0.6915, 0.7662], ["N", 0.3328, 0.3629, 0.6918], ["O", 0.0161, 0.1698, 0.6888], ["N", 0.1291, 0.4631, 0.6951], ["Ga", 0.6139, 0.4766, 0.779], ["O", 0.5144, 0.5131, 0.6445], ["O", 0.4696, 0.2694, 0.7846], ["O", 0.3247, 0.1896, 0.6441], ["Ga", 0.1258, 0.6245, 0.7104], ["O", 0.6621, 0.833, 0.9634], ["O", 0.5002, 0.6735, 0.694], ["Ga", 0.0227, 0.0312, 0.7729], ["O", 0.7931, 0.34, 0.7092], ["O", 0.5566, 0.0063, 0.7869], ["N", 0.426, 0.9451, 0.7384], ["Ga", 0.1903, 0.7557, 0.8771], ["O", 0.787, 0.6402, 0.9649], ["B", 0.7753, 0.2641, 0.7351], ["O", 0.5963, 0.8316, 0.7461], ["O", 0.6684, 0.3148, 0.9624], ["Ga", 0.304, 0.809, 0.7672], ["O", 0.8253, 0.8481, 0.6921], ["Ga", 0.1013, 0.4392, 0.8418], ["Ga", 0.7394, 0.2112, 0.865], ["Ga", 0.5128, 0.2789, 0.8272], ["O", 0.3745, 0.9188, 0.8785], ["O", 0.9818, 0.4941, 0.6434], ["Ga", 0.672, 0.6857, 0.6697], ["O", 0.0291, 0.0374, 0.8377], ["Ga", 0.1507, 0.6725, 0.9443], ["Ga", 0.9954, 0.334, 0.6659], ["O", 0.5193, 0.523, 0.9645], ["Ga", 0.8262, 0.0114, 0.6719], ["O", 0.0182, 0.0264, 0.9624], ["O", 0.3153, 0.1605, 0.7434], ["N", 0.1339, 0.8888, 0.8565], ["O", 0.4598, 0.4987, 0.8035], ["Ga", 0.137, 0.7956, 0.822], ["O", 0.3381, 0.2115, 0.8442], ["Ga", 0.1797, 0.2196, 0.8284], ["Ga", 0.5104, 0.8507, 0.7106], ["Ga", 0.9194, 0.4783, 0.894], ["O", 0.0537, 0.1912, 0.7473], ["O", 0.4981, 0.0011, 0.6435], ["O", 0.9518, 0.6666, 0.8069], ["Ga", 0.9906, 0.6683, 0.6591], ["O", 0.6783, 0.4435, 0.8147], ["Ga", 0.6326, 0.1442, 0.6682], ["B", 0.2751, 0.7604, 0.6595], ["O", 0.5612, 0.1896, 0.8551], ["B", 0.9336, 0.1869, 0.7614], ["O", 0.2983, 0.7801, 0.6909], ["O", 0.0097, 0.5077, 0.9635], ["B", 0.6183, 0.7484, 0.7644], ["N", 0.6323, 0.6188, 0.8602], ["O", 0.3055, 0.47, 0.7448], ["O", 0.6259, 0.0191, 0.9134], ["Ga", 0.5673, 0.6621, 0.827], ["O", 0.173, 0.3392, 0.9647], ["N", 0.2399, 0.1108, 0.9038], ["Ga", 0.683, 0.1797, 0.939], ["O", 0.7901, 0.5308, 0.7555], ["O", 0.1622, 0.3446, 0.6428], ["B", 0.3343, 0.7045, 0.8246], ["Ga", 0.9891, 0.8579, 0.7087], ["O", 0.8247, 0.6649, 0.6437], ["O", 0.4976, 0.1811, 0.6906], ["Ga", 0.1627, 0.1446, 0.6697], ["Ga", 0.4689, 0.5185, 0.7196], ["O", 0.3341, 0.1745, 0.9645], ["Ga", 0.5274, 0.8517, 0.9406], ["N", 0.3215, 0.6694, 0.6451], ["N", 0.3389, 0.6762, 0.9587], ["N", 0.8246, 0.1755, 0.6483], ["Ga", 0.9977, 0.1761, 0.9459], ["O", 0.2147, 0.8864, 0.788], ["O", 0.8368, 0.1721, 0.9634], ["N", 0.9085, 0.3869, 0.8508], ["O", 0.1699, 0.0055, 0.6966], ["N", 0.1015, 0.6161, 0.905], ["Ga", 0.1586, 0.3242, 0.7175], ["Ga", 0.3197, 0.0643, 0.8721], ["Ga", 0.7879, 0.5087, 0.714], ["Ga", 0.2998, 0.4895, 0.7844], ["O", 0.6616, 0.7902, 0.7944], ["O", 0.9808, 0.8622, 0.7516], ["N", 0.9699, 0.6664, 0.7007], ["Ga", 0.3104, 0.5175, 0.6695], ["B", 0.0148, 0.9225, 0.8537], ["O", 0.2089, 0.1497, 0.7897], ["Ga", 0.853, 0.5098, 0.8325], ["O", 0.3524, 0.4491, 0.9099], ["N", 0.1737, 0.8482, 0.9594]]}, "structure_after_r2scan": {"lattice_angstrom": [[9.228, 5.328, 0.0], [-9.228, 5.328, 0.0], [0.0, 0.0, 45.096]], "sites_fractional": [["Si", 0.9962, 0.4966, 0.6065], ["Si", 0.1681, 0.8276, 0.6081], ["Si", 0.9983, 0.9988, 0.6073], ["Si", 0.1654, 0.3342, 0.6063], ["Si", 0.3296, 0.6648, 0.6079], ["Si", 0.3291, 0.1659, 0.6075], ["Si", 0.5004, 0.5015, 0.6076], ["Si", 0.6664, 0.8331, 0.6079], ["Si", 0.4987, 0.9983, 0.6082], ["Si", 0.6601, 0.3294, 0.609], ["Si", 0.829, 0.6648, 0.6065], ["Si", 0.8297, 0.1661, 0.6091], ["C", 0.1637, 0.6622, 0.5925], ["C", 0.3315, 0.9993, 0.5946], ["C", 0.1641, 0.1658, 0.5935], ["C", 0.3337, 0.5, 0.5939], ["C", 0.4989, 0.8317, 0.5942], ["C", 0.497, 0.3327, 0.5943], ["C", 0.665, 0.6667, 0.5934], ["C", 0.8317, 0.0003, 0.5943], ["C", 0.665, 0.1666, 0.5943], ["C", 0.8284, 0.497, 0.5941], ["C", 0.9998, 0.8314, 0.5946], ["C", 0.9967, 0.3308, 0.5937], ["Si", 0.1662, 0.6658, 0.5515], ["Si", 0.3329, 0.9997, 0.5523], ["Si", 0.1662, 0.1663, 0.5517], ["Si", 0.3337, 0.5004, 0.5519], ["Si", 0.4999, 0.833, 0.5522], ["Si", 0.4996, 0.3331, 0.5521], ["Si", 0.6661, 0.6667, 0.5516], ["Si", 0.8327, 0.0004, 0.5522], ["Si", 0.6666, 0.1668, 0.5523], ["Si", 0.8321, 0.4991, 0.5519], ["Si", 0.0004, 0.8329, 0.5521], ["Si", 0.999, 0.3326, 0.5518], ["C", 0.1667, 0.5, 0.538], ["C", 0.3333, 0.8333, 0.538], ["C", 0.1667, 1.0, 0.538], ["C", 0.3333, 0.3333, 0.538], ["C", 0.5, 0.6667, 0.538], ["C", 0.5, 0.1667, 0.538], ["C", 0.6667, 0.5, 0.538], ["C", 0.8333, 0.8333, 0.538], ["C", 0.6667, 1.0, 0.538], ["C", 0.8333, 0.3333, 0.538], ["C", 0.0, 0.6667, 0.538], ["C", 0.0, 0.1667, 0.538], ["Si", 0.1667, 0.5, 0.496], ["Si", 0.3333, 0.8333, 0.496], ["Si", 0.1667, 1.0, 0.496], ["Si", 0.3333, 0.3333, 0.496], ["Si", 0.5, 0.6667, 0.496], ["Si", 0.5, 0.1667, 0.496], ["Si", 0.6667, 0.5, 0.496], ["Si", 0.8333, 0.8333, 0.496], ["Si", 0.6667, 1.0, 0.496], ["Si", 0.8333, 0.3333, 0.496], ["Si", 0.0, 0.6667, 0.496], ["Si", 0.0, 0.1667, 0.496], ["C", 0.1667, 0.6667, 0.482], ["C", 0.3333, 0.0, 0.482], ["C", 0.1667, 0.1667, 0.482], ["C", 0.3333, 0.5, 0.482], ["C", 0.5, 0.8333, 0.482], ["C", 0.5, 0.3333, 0.482], ["C", 0.6667, 0.6667, 0.482], ["C", 0.8333, 0.0, 0.482], ["C", 0.6667, 0.1667, 0.482], ["C", 0.8333, 0.5, 0.482], ["C", 0.0, 0.8333, 0.482], ["C", 0.0, 0.3333, 0.482], ["Si", 0.1667, 0.6667, 0.4402], ["Si", 0.3333, 0.0, 0.4402], ["Si", 0.1667, 0.1667, 0.4402], ["Si", 0.3333, 0.5, 0.4402], ["Si", 0.5, 0.8333, 0.4402], ["Si", 0.5, 0.3333, 0.4402], ["Si", 0.6667, 0.6667, 0.4402], ["Si", 0.8333, 0.0, 0.4402], ["Si", 0.6667, 0.1667, 0.4402], ["Si", 0.8333, 0.5, 0.4402], ["Si", 0.0, 0.8333, 0.4402], ["Si", 0.0, 0.3333, 0.4402], ["C", 1.0, 0.5, 0.4263], ["C", 0.1667, 0.8333, 0.4263], ["C", 0.0, 0.0, 0.4263], ["C", 0.1667, 0.3333, 0.4263], ["C", 0.3333, 0.6667, 0.4263], ["C", 0.3333, 0.1667, 0.4263], ["C", 0.5, 0.5, 0.4263], ["C", 0.6667, 0.8333, 0.4263], ["C", 0.5, 1.0, 0.4263], ["C", 0.6667, 0.3333, 0.4263], ["C", 0.8333, 0.6667, 0.4263], ["C", 0.8333, 0.1667, 0.4263], ["Si", 1.0, 0.5, 0.3844], ["Si", 0.1667, 0.8333, 0.3844], ["Si", 0.0, 0.0, 0.3844], ["Si", 0.1667, 0.3333, 0.3844], ["Si", 0.3333, 0.6667, 0.3844], ["Si", 0.3333, 0.1667, 0.3844], ["Si", 0.5, 0.5, 0.3844], ["Si", 0.6667, 0.8333, 0.3844], ["Si", 0.5, 1.0, 0.3844], ["Si", 0.6667, 0.3333, 0.3844], ["Si", 0.8333, 0.6667, 0.3844], ["Si", 0.8333, 0.1667, 0.3844], ["C", 0.1667, 0.6667, 0.3704], ["C", 0.3333, 0.0, 0.3704], ["C", 0.1667, 0.1667, 0.3704], ["C", 0.3333, 0.5, 0.3704], ["C", 0.5, 0.8333, 0.3704], ["C", 0.5, 0.3333, 0.3704], ["C", 0.6667, 0.6667, 0.3704], ["C", 0.8333, 0.0, 0.3704], ["C", 0.6667, 0.1667, 0.3704], ["C", 0.8333, 0.5, 0.3704], ["C", 0.0, 0.8333, 0.3704], ["C", 0.0, 0.3333, 0.3704], ["H", 0.1667, 0.6667, 0.3466], ["H", 0.3333, 0.0, 0.3466], ["H", 0.1667, 0.1667, 0.3466], ["H", 0.3333, 0.5, 0.3466], ["H", 0.5, 0.8333, 0.3466], ["H", 0.5, 0.3333, 0.3466], ["H", 0.6667, 0.6667, 0.3466], ["H", 0.8333, 0.0, 0.3466], ["H", 0.6667, 0.1667, 0.3466], ["H", 0.8333, 0.5, 0.3466], ["H", 0.0, 0.8333, 0.3466], ["H", 0.0, 0.3333, 0.3466], ["Si", 0.0012, 0.5013, 0.9996], ["Si", 0.1691, 0.8372, 0.9978], ["Si", 0.0028, 0.0025, 0.9996], ["Si", 0.1683, 0.3335, 0.002], ["Si", 0.3359, 0.6712, 0.999], ["Si", 0.3357, 0.1689, 0.9999], ["Si", 0.5066, 0.5032, 0.0022], ["Si", 0.6673, 0.834, 0.9996], ["Si", 0.5027, 0.0013, 0.9999], ["Si", 0.6687, 0.3294, 0.9982], ["Si", 0.8281, 0.6622, 0.0007], ["Si", 0.8334, 0.1671, 0.001], ["C", 0.1689, 0.6696, 0.0131], ["C", 0.3356, 0.0017, 0.0135], ["C", 0.1681, 0.1674, 0.0147], ["C", 0.3363, 0.5025, 0.0132], ["C", 0.5009, 0.8342, 0.0138], ["C", 0.5041, 0.3349, 0.0133], ["C", 0.668, 0.6698, 0.0154], ["C", 0.8352, 0.0007, 0.0133], ["C", 0.668, 0.1662, 0.0143], ["C", 0.8333, 0.4981, 0.0135], ["C", 0.9991, 0.833, 0.0123], ["C", 0.0009, 0.3338, 0.0141], ["Si", 0.1674, 0.6679, 0.0552], ["Si", 0.3336, 0.9998, 0.0553], ["Si", 0.1666, 0.1663, 0.0561], ["Si", 0.3339, 0.5008, 0.0559], ["Si", 0.4996, 0.8333, 0.0556], ["Si", 0.5012, 0.3333, 0.0555], ["Si", 0.667, 0.6675, 0.0564], ["Si", 0.8336, 0.9998, 0.0556], ["Si", 0.6668, 0.1667, 0.0558], ["Si", 0.833, 0.4992, 0.0554], ["Si", 0.9999, 0.8332, 0.0551], ["Si", 0.9996, 0.3332, 0.0559], ["C", 0.1667, 0.5, 0.0697], ["C", 0.3333, 0.8333, 0.0697], ["C", 0.1667, 1.0, 0.0697], ["C", 0.3333, 0.3333, 0.0697], ["C", 0.5, 0.6667, 0.0697], ["C", 0.5, 0.1667, 0.0697], ["C", 0.6667, 0.5, 0.0697], ["C", 0.8333, 0.8333, 0.0697], ["C", 0.6667, 1.0, 0.0697], ["C", 0.8333, 0.3333, 0.0697], ["C", 0.0, 0.6667, 0.0697], ["C", 0.0, 0.1667, 0.0697], ["Si", 0.1667, 0.5, 0.1117], ["Si", 0.3333, 0.8333, 0.1117], ["Si", 0.1667, 1.0, 0.1117], ["Si", 0.3333, 0.3333, 0.1117], ["Si", 0.5, 0.6667, 0.1117], ["Si", 0.5, 0.1667, 0.1117], ["Si", 0.6667, 0.5, 0.1117], ["Si", 0.8333, 0.8333, 0.1117], ["Si", 0.6667, 1.0, 0.1117], ["Si", 0.8333, 0.3333, 0.1117], ["Si", 0.0, 0.6667, 0.1117], ["Si", 0.0, 0.1667, 0.1117], ["C", 0.1667, 0.6667, 0.1257], ["C", 0.3333, 0.0, 0.1257], ["C", 0.1667, 0.1667, 0.1257], ["C", 0.3333, 0.5, 0.1257], ["C", 0.5, 0.8333, 0.1257], ["C", 0.5, 0.3333, 0.1257], ["C", 0.6667, 0.6667, 0.1257], ["C", 0.8333, 0.0, 0.1257], ["C", 0.6667, 0.1667, 0.1257], ["C", 0.8333, 0.5, 0.1257], ["C", 0.0, 0.8333, 0.1257], ["C", 0.0, 0.3333, 0.1257], ["Si", 0.1667, 0.6667, 0.1675], ["Si", 0.3333, 0.0, 0.1675], ["Si", 0.1667, 0.1667, 0.1675], ["Si", 0.3333, 0.5, 0.1675], ["Si", 0.5, 0.8333, 0.1675], ["Si", 0.5, 0.3333, 0.1675], ["Si", 0.6667, 0.6667, 0.1675], ["Si", 0.8333, 0.0, 0.1675], ["Si", 0.6667, 0.1667, 0.1675], ["Si", 0.8333, 0.5, 0.1675], ["Si", 0.0, 0.8333, 0.1675], ["Si", 0.0, 0.3333, 0.1675], ["C", 1.0, 0.5, 0.1813], ["C", 0.1667, 0.8333, 0.1813], ["C", 0.0, 0.0, 0.1813], ["C", 0.1667, 0.3333, 0.1813], ["C", 0.3333, 0.6667, 0.1813], ["C", 0.3333, 0.1667, 0.1813], ["C", 0.5, 0.5, 0.1813], ["C", 0.6667, 0.8333, 0.1813], ["C", 0.5, 1.0, 0.1813], ["C", 0.6667, 0.3333, 0.1813], ["C", 0.8333, 0.6667, 0.1813], ["C", 0.8333, 0.1667, 0.1813], ["Si", 1.0, 0.5, 0.2233], ["Si", 0.1667, 0.8333, 0.2233], ["Si", 0.0, 0.0, 0.2233], ["Si", 0.1667, 0.3333, 0.2233], ["Si", 0.3333, 0.6667, 0.2233], ["Si", 0.3333, 0.1667, 0.2233], ["Si", 0.5, 0.5, 0.2233], ["Si", 0.6667, 0.8333, 0.2233], ["Si", 0.5, 1.0, 0.2233], ["Si", 0.6667, 0.3333, 0.2233], ["Si", 0.8333, 0.6667, 0.2233], ["Si", 0.8333, 0.1667, 0.2233], ["C", 0.1667, 0.6667, 0.2373], ["C", 0.3333, 0.0, 0.2373], ["C", 0.1667, 0.1667, 0.2373], ["C", 0.3333, 0.5, 0.2373], ["C", 0.5, 0.8333, 0.2373], ["C", 0.5, 0.3333, 0.2373], ["C", 0.6667, 0.6667, 0.2373], ["C", 0.8333, 0.0, 0.2373], ["C", 0.6667, 0.1667, 0.2373], ["C", 0.8333, 0.5, 0.2373], ["C", 0.0, 0.8333, 0.2373], ["C", 0.0, 0.3333, 0.2373], ["H", 0.1667, 0.6667, 0.261], ["H", 0.3333, 0.0, 0.261], ["H", 0.1667, 0.1667, 0.261], ["H", 0.3333, 0.5, 0.261], ["H", 0.5, 0.8333, 0.261], ["H", 0.5, 0.3333, 0.261], ["H", 0.6667, 0.6667, 0.261], ["H", 0.8333, 0.0, 0.261], ["H", 0.6667, 0.1667, 0.261], ["H", 0.8333, 0.5, 0.261], ["H", 0.0, 0.8333, 0.261], ["H", 0.0, 0.3333, 0.261], ["Ga", 0.4839, 0.3187, 0.6707], ["O", 0.6439, 0.1594, 0.7467], ["Ga", 0.2041, 0.251, 0.8966], ["O", 0.6334, 0.5004, 0.6957], ["Ga", 0.3539, 0.0244, 0.7146], ["N", 0.2044, 0.6408, 0.8386], ["O", 0.3406, 0.6633, 0.7926], ["O", 0.1246, 0.6496, 0.7506], ["O", 0.8464, 0.5694, 0.8689], ["O", 0.8678, 0.8019, 0.8608], ["O", 0.6665, 0.5965, 0.9205], ["O", 0.0002, 0.0044, 0.6437], ["B", 0.3315, 0.1581, 0.7725], ["O", 0.5021, 0.7415, 0.9023], ["O", 0.675, 0.0052, 0.6932], ["Ga", 0.5291, 0.5839, 0.8951], ["Ga", 0.7172, 0.9778, 0.8068], ["B", 0.7821, 0.6557, 0.8656], ["O", 0.5991, 0.5948, 0.7547], ["Ga", 0.332, 0.4976, 0.9469], ["N", 0.1723, 0.8014, 0.6458], ["O", 0.1476, 0.3463, 0.8062], ["O", 0.7036, 0.007, 0.8492], ["O", 0.6866, 0.8323, 0.6445], ["O", 0.1978, 0.3254, 0.859], ["B", 0.6624, 0.5889, 0.9497], ["O", 0.6386, 0.3154, 0.6458], ["Ga", 0.2029, 0.0143, 0.9419], ["O", 0.899, 0.263, 0.7492], ["O", 0.0283, 0.222, 0.9087], ["O", 0.4684, 0.7369, 0.8385], ["N", 0.8872, 0.0651, 0.7844], ["Ga", 0.5487, 0.8989, 0.8775], ["B", 0.5578, 0.0262, 0.7593], ["O", 0.5228, 0.0023, 0.9634], ["O", 0.7796, 0.2848, 0.9046], ["Ga", 0.9664, 0.663, 0.7656], ["N", 0.3381, 0.3547, 0.6922], ["O", 0.0222, 0.1571, 0.6882], ["N", 0.1307, 0.4508, 0.6955], ["Ga", 0.6098, 0.453, 0.7793], ["O", 0.5114, 0.512, 0.6447], ["O", 0.4707, 0.2464, 0.7842], ["O", 0.322, 0.1805, 0.6445], ["Ga", 0.1243, 0.6115, 0.7101], ["O", 0.6622, 0.8283, 0.9636], ["O", 0.5049, 0.6672, 0.6953], ["Ga", 0.0274, 0.0133, 0.7727], ["O", 0.7932, 0.3212, 0.7091], ["O", 0.5677, 0.9893, 0.7875], ["N", 0.4371, 0.9214, 0.7389], ["Ga", 0.1965, 0.7348, 0.8767], ["O", 0.7872, 0.6364, 0.9653], ["B", 0.7776, 0.2453, 0.735], ["O", 0.6328, 0.8295, 0.7467], ["O", 0.6677, 0.3098, 0.9624], ["Ga", 0.3061, 0.7894, 0.7672], ["O", 0.8266, 0.8356, 0.6918], ["Ga", 0.1097, 0.4212, 0.8415], ["Ga", 0.7546, 0.1955, 0.8662], ["Ga", 0.5201, 0.2516, 0.8269], ["O", 0.3758, 0.9049, 0.8773], ["O", 0.9807, 0.4872, 0.6436], ["Ga", 0.6723, 0.6766, 0.6688], ["O", 0.032, 0.0178, 0.8385], ["Ga", 0.1519, 0.667, 0.9448], ["Ga", 0.9989, 0.3276, 0.6655], ["O", 0.5198, 0.5206, 0.9645], ["Ga", 0.8316, 0.0027, 0.6707], ["O", 0.0183, 0.0235, 0.9626], ["O", 0.3099, 0.1141, 0.7446], ["N", 0.1278, 0.8617, 0.8566], ["O", 0.4626, 0.4784, 0.8037], ["Ga", 0.1417, 0.7753, 0.8218], ["O", 0.3437, 0.1835, 0.8436], ["Ga", 0.1859, 0.1981, 0.8286], ["Ga", 0.5381, 0.8453, 0.7131], ["Ga", 0.9268, 0.4638, 0.8943], ["O", 0.0568, 0.1713, 0.7466], ["O", 0.5006, 0.9958, 0.6438], ["O", 0.9589, 0.6432, 0.8062], ["Ga", 0.9874, 0.6593, 0.6589], ["O", 0.6826, 0.4223, 0.8141], ["Ga", 0.6375, 0.1356, 0.6684], ["B", 0.2689, 0.7543, 0.6599], ["O", 0.5837, 0.1777, 0.8541], ["B", 0.9379, 0.1683, 0.7611], ["O", 0.2843, 0.7721, 0.6911], ["O", 0.0099, 0.5045, 0.9639], ["B", 0.6348, 0.735, 0.7652], ["N", 0.6279, 0.5904, 0.8607], ["O", 0.3083, 0.4528, 0.7449], ["O", 0.6252, 0.0095, 0.9133], ["Ga", 0.5709, 0.6417, 0.8274], ["O", 0.1715, 0.3368, 0.9647], ["N", 0.2318, 0.0933, 0.9039], ["Ga", 0.6814, 0.1721, 0.9396], ["O", 0.7852, 0.5055, 0.7549], ["O", 0.1639, 0.3438, 0.6428], ["B", 0.3407, 0.6865, 0.8241], ["Ga", 0.9856, 0.8392, 0.7092], ["O", 0.8232, 0.6587, 0.6437], ["O", 0.4967, 0.1645, 0.6911], ["Ga", 0.1582, 0.118, 0.6696], ["Ga", 0.4725, 0.5077, 0.7195], ["O", 0.3303, 0.1699, 0.9644], ["Ga", 0.5267, 0.844, 0.941], ["N", 0.3182, 0.6644, 0.6459], ["N", 0.3395, 0.672, 0.9589], ["N", 0.8272, 0.1697, 0.6485], ["Ga", 0.9982, 0.1737, 0.9462], ["O", 0.242, 0.8805, 0.7909], ["O", 0.8371, 0.1685, 0.9635], ["N", 0.9205, 0.3733, 0.852], ["O", 0.1673, 0.985, 0.6967], ["N", 0.1067, 0.6033, 0.9057], ["Ga", 0.1609, 0.3094, 0.7169], ["Ga", 0.3026, 0.0368, 0.8724], ["Ga", 0.7845, 0.4886, 0.7131], ["Ga", 0.3041, 0.4696, 0.7844], ["O", 0.6723, 0.7716, 0.7955], ["O", 0.9815, 0.8401, 0.7522], ["N", 0.9651, 0.6485, 0.7007], ["Ga", 0.312, 0.5092, 0.669], ["B", 0.0104, 0.8965, 0.8529], ["O", 0.2111, 0.1284, 0.7899], ["Ga", 0.8558, 0.4873, 0.8326], ["O", 0.3513, 0.4385, 0.9104], ["N", 0.1719, 0.8412, 0.9596]]}, "definitions": "The barrier for holes is the channel's valence edge less the insulator's, and that for electrons is the insulator's conduction edge less the channel's. By our own rule, the glass's valence edge passes over one filled level for every 20 anions, which in oxides usually puts it 0.2 to 0.7 eV under the highest, and with nitrogen can put it further. Its conduction edge passes over up to as many empty levels that are spread over fewer than ten atoms.", "run_times": ["r²SCAN and HSE06 on the channel's crystal (8 atoms): 8 s on 16 vCPUs (Intel Xeon).", "melt, quench and vibrations of the glass with PET-MAD, 6 runs (130 atoms): 2,756 to 4,116 s each on 4 vCPUs (AMD EPYC).", "r²SCAN relaxation of the glass in the DFT code, 6 runs (130 atoms): 317 to 562 s each on 16 vCPUs (Intel Xeon).", "levels of the glass in the DFT code, once with HSE06 and twice with dielectric-dependent PBE0, 6 runs (130 atoms): 560 to 943 s each on 16 vCPUs (Intel Xeon).", "melt and quench of the insulator on the channel with PET-MAD, 10 runs (297 atoms): 691 to 2,737 s each on 16 vCPUs (AMD EPYC, Intel Xeon).", "r²SCAN relaxation of the stack in the DFT code, 10 runs (393 atoms): 170 to 499 s each on 16 vCPUs (Intel Xeon)."]}